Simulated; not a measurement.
{"formula": "BaAcCrO4", "space_group": "I4mm", "property": "magnetocrystalline anisotropy and orbital moments", "method": {"name": "r²SCAN with spin–orbit coupling, in the projected form, by second variation", "program": "dft", "known_error": "On insulators with first-row d³ or high-spin d⁵ ions in our tests, it missed the measured anisotropy by up to 0.35 meV per magnetic atom. On eight of those in the DFT code, second variation missed by up to 0.13 meV, which was half of that crystal's measured value, and gave the wrong sign for one with a tiny anisotropy. r²SCAN has no unique form for spins that can tilt. On 60 random magnets with small cells, in the DFT code but with older PAW data and coarser k-meshes, the spin–orbit part in its multicollinear form, which we trust less, differed from the projected form's by a median of 21%, and had the other sign for 6. In the projected form, second variation came within 10% of self-consistent runs for 56 of the 58 of those that had both."}, "notes": ["In the calculated order, spins are opposed in all of the Cr–Cr pairs at 3.97 Å and in none at 5.61 Å. The real crystal's pattern can be another.", "Spin–orbit coupling is added to the collinear state by second variation. In r²SCAN the spin moments within atomic spheres are Cr ±2.36 μB. This calculation leaves out the U, so its moments and gap differ from the ground state's. Without spin–orbit coupling, and on a rough k-mesh, the gap is about 2.4 eV.", "With so heavy an element, second variation can be a third off a self-consistent result.", "The anisotropy is for 0 K, and includes the dipolar energy. We haven't tested the orbital moments against measurements.", "The remaining notes are on the crystal's structure and ground state.", "In our tests on oxides, the gap in r²SCAN with a U missed measured ones by 0.5 eV on average, and was about as often too wide as too narrow.", "r²SCAN+U can choose the wrong magnetic order, or give one to a crystal that really has none."], "caution": "Some of these results are doubtful; see the notes after them.", "structure": {"cell": {"a": 3.97, "c": 13.023}, "sites": [["Ba", "2a", 0, 0, 0], ["Cr", "2a", 0, 0, 0.3598], ["Ac", "2a", 0, 0, 0.7182], ["O", "2a", 0, 0, 0.2016], ["O", "2a", 0, 0, 0.5209], ["O", "4b", 0, 0.5, 0.3501]], "relaxed_in": "r²SCAN+U (U = 1 eV on Cr)", "starting_structure": "a calculated one from the Alexandria database"}, "values": {"anisotropy_constant_MJ_per_m3": -0.061, "anisotropy_energy_meV_per_magnetic_atom": -0.039, "easy_plane_at_right_angles_to": "c", "direction_is_clear_of_the_known_error": false, "orbital_moments_μB": {"spins along c": {"Cr": -0.021}, "spins along [1 −1 0]": {"Cr": -0.024}}}, "ground_state": {"method": "r²SCAN+U", "program": "dft", "energy_above_hull_meV_per_atom": 0, "magnetic_order": "antiferromagnetic"}, "notes_on_the_results": {"notes": ["The spins come out lying in the plane at right angles to c. Along c they cost 0.0392 meV per magnetic atom more, so K = −0.061 MJ/m³. K is less than semilocal functionals usually miss by in an insulator, so which direction is easier isn't settled. The order has less symmetry than the crystal, and this is for the domain whose spins are reversed by the shortest step along [1 −1 1] and kept by that along [111].", "In meV per magnetic atom, the energy along [1 −1 0] less that along c is made of −0.052 from spin–orbit coupling in second variation and +0.012 from the dipolar fields between the atoms (without a sample's shape). Half the change in each element's spin–orbit energy is Ba −0.004, Cr −0.028, Ac −0.022, O +0.003. That splits what two elements cause together equally between them, and would add up to the first part if second order were exact.", "Orbital moments are means over a site's atoms, projected on orthogonalised (Löwdin) atomic orbitals, in second variation, and positive where parallel to the atom's spin.", "The dipolar part is summed over the spin density of the run without spin–orbit coupling. It leaves out each atom's field on itself, taking an atom to be all the points that lie nearest to it. With touching spheres as the atoms, it would be +0.015 meV per magnetic atom, in place of +0.012.", "In its projected form, r²SCAN sees the spin density only along the direction that is being tested, so a tilt of the spins away from that direction has no exchange field.", "The finest k-mesh has 384 points, with a smearing of 0.05 eV. The directions are compared by their free energies at that smearing. The PAW data and the cutoff, of 594 eV, are the defaults of the DFT code."]}, "run_times": {"this_property": ["r²SCAN single point (14 atoms, 48 k-points, spin-polarised): 43 s on 4 vCPUs (Intel Xeon).", "NumPy and SciPy, dipolar sum over the spin density: 16 s on 4 vCPUs (Intel Xeon).", "r²SCAN single point with force-theorem magnetic anisotropy, continued from the converged state, 2 runs (14 atoms, 48 k-points, spin-polarised): 2.5 min and 7.8 min (384-point k-mesh for the non-self-consistent bands) on 4 vCPUs (Intel Xeon).", "Together these used 45 vCPU-minutes."]}}